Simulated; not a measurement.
{"formula": "LiTaF6", "space_group": "R-3", "property": "point defect", "of": {"defect": "Li vacancy"}, "method": {"name": "HSE06 supercell at one k-point, with the atoms held where r²SCAN left them after a search in PBEsol, and corrected for its size", "program": "VASP 6.6.1, with our DFT code for the band gap and the permittivities, and pydefect 0.10.1 for the correction"}, "notes": ["Charges from +3 to −1 were calculated, in a supercell of 64 atoms whose images lie 10.4 Å apart. There, at one mean-value k-point, away from Γ, VASP relaxed 13 defect structures with PBEsol, and then, with r²SCAN, the best at each charge that the defect held. A relaxation stops, often at its first step in the second functional, once it is predicted to gain under 4 meV more in the first or 8 meV in the second, and that gain is counted. One that runs out of steps may have up to 50 meV left. The size correction (after Kumagai and Oba) uses a static permittivity of 6.0 to 6.3 by axis.", "Only the nearest neighbours are listed, so longer bonds may be left out.", "The remaining notes are on the crystal's structure and ground state.", "The gap of a halide in r²SCAN is typically 25 to 35% too narrow, by our tests.", "With spin–orbit coupling a gap in r²SCAN is usually too narrow, so it needn't be nearer the real one than the gap without."], "caution": "Some of these results are doubtful; see the notes after them.", "values": {"host_band_gap_eV": 8.61, "stable_charges": [1, -1], "transition_levels": [{"charges": "+1/-1", "above_valence_band_eV": 1.54, "below_conduction_band_eV": 7.08}]}, "structure": {"cell": {"a": 5.205, "c": 13.618}, "sites": [["Li", "3a", 0, 0, 0], ["Ta", "3b", 0, 0, 0.5], ["F", "18f", 0.0088, 0.4023, 0.2475]], "relaxed_in": "r²SCAN", "starting_structure": "a calculated one from the Materials Project"}, "ground_state": {"method": "r²SCAN", "program": "our DFT code", "energy_above_hull_meV_per_atom": 0, "magnetic_order": "none"}, "notes_on_the_results": {"notes": ["VASP then ran HSE06 on three of the defect's structures and on the perfect cell, with the atoms held. Those are the states that were stable in r²SCAN or might become so, and the hybrid hasn't tested any other charge. The valence-band top is the perfect cell's highest level, moved by r²SCAN's step from its k-point to the true top, and the gap of 8.6 eV is HSE06's by our DFT code. These values leave out spin–orbit coupling, which narrows the ground state's gap by 0.15 eV.", "As the Fermi level rises through the gap, the defect's charge goes from +1 to −1. (+1/−1) lies 1.54 eV above the valence-band top and 7.08 eV below the conduction-band bottom. It takes more than one electron at once (negative U), and there the charge 0 lies 0.16 eV higher.", "Counting from the valence-band top, the study from r²SCAN's energies, in the same gap, has (+1/0) at 1.29 eV; (0/−1) at 1.54 eV.", "At a charge of −1, its 6 nearest F (at first 2.01 Å away) move about 0.1 Å outwards. At a charge of +1, one F atom nearby moves 1.3 Å towards the site, and then has 1 F at 1.41 Å, while one other F atom moves 0.9 Å towards the site.", "At a charge of +1, HSE06 leaves a force of 0.9 eV/Å, net of any in the perfect cell, on an atom, so that state might gain up to some tenths of an eV by relaxing.", "HSE06 often makes so wide a gap too narrow, by a few tenths of an eV or, in the widest, by over 2 eV, so levels may lie further from one edge or both than is given, and one just inside the true gap may be missed."], "on_the_method": {"known_error": "This sort of defect wasn't checked systematically, but donors' levels deeper than 0.1 eV were 0.3 eV from measured ones on average, and anion vacancies' 0.5 eV."}}, "run_times": {"this_property": ["Our DFT code, r²SCAN single point (8 atoms, 98 k-points): 5 s on 4 vCPUs (AMD EPYC).", "Our DFT code, HSE06 single point with band energies (8 atoms, 4×4×4 k-mesh, bands at 1 k-point): 12 s on 16 vCPUs (AMD EPYC).", "Our DFT code, r²SCAN single point with band energies (8 atoms, 6×6×6 k-mesh, bands at 4 k-points): 6 s on 4 vCPUs (AMD EPYC).", "Our DFT code, r²SCAN DFPT Γ-point phonons, permittivity and Born charges with their ground state (8 atoms, 98 k-points, further k-points of its own for the field's response): 13 s on 16 vCPUs (AMD EPYC).", "pydefect, finite-size charge corrections, 14 runs: 2 to 3 s each on 4 vCPUs (AMD EPYC), summing to 33 s.", "Its runs, timed or not, include those on the perfect crystal, and the semilocal search for the defect's structures."]}}